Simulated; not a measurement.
{"material": "amorphous Si₃N₄", "defect": "C in place of N", "method": "These results are calculated by density functional theory, in the hybrid HSE06 unless a key names another functional. The film is modelled by 6 periodic cells, with no surface, which were chosen from 32 for a low energy, a wide gap and few dangling bonds. First learned NEP potentials quenched them from the melt at about 20 K/ps and a chosen density, with springs against gas molecules, and the learned PET-MAD-S 1.6 annealed those. r²SCAN then aged each by keeping whichever of over 100 local disturbances lowered it, and r²SCAN+rVV10 relaxed it to zero stress. Plain r²SCAN then relaxed its atoms once more. Each site is a random N atom of a cell. The film only relaxes about the defect, and isn't melted or annealed with it, so an impurity that was there during growth may be bonded otherwise. Our plane-wave PAW DFT code relaxed each charge at fixed volume and spin, first in r²SCAN (500 eV) from distorted starts and from the neighbouring charges' structures, and then in HSE06 (450 eV) from the best of those, at Γ. Spin–orbit coupling and zero-point motion are left out. Charged cells have Kumagai and Oba's correction, and vertical levels that of Gake et al., both in our own code, with the film's dielectric constants from perturbation theory in r²SCAN, at Γ in one to three of its cells.", "known_error": "In our tests, mostly on vacancies, H and main-group guests in oxides and nitrides, a site's thermodynamic level in HSE06 moved by 0.05 eV in VASP at the same structures (root mean square), by 0.2 in a cell four times as large, and by 0.2 with 60% more starts, which moved a mean of six sites by 0.1. Most hardly moved, and a few by 1 eV or more. Those starts moved HSE06's vertical levels by 0.4 eV, and formation energies in both HSE06 and r²SCAN by 0.2, apart from two sites in Si₃N₄. Where we compared them, HSE06's gaps of such cells lay from about 1.5 eV under measured ones (SiO₂ and AlN) to about 1 over (Nb₂O₅), so whether a level near an edge is in a real film's gap isn't settled.", "check_against_measurements": "We found no measured level of an identified defect in an amorphous nitride. In HSE06, eleven vertical levels in amorphous oxides were 0.9 eV from measured absorption, photoemission and detrapping energies (root mean square), which misses our bar of 0.6, though an absorption also has the attraction that these leave out. The error in a change was 1.2 eV, against 2.1 for predicting none. HSE06's thermodynamic levels in two silicate glasses failed against redox potentials in melts: under 80% of pairs were in order, and changes were worse than predicting none. A melt compensates each charge and these cells don't, and the errors follow the defect's charge, by about 1 eV for each unit.", "warnings": ["Some of these results are doubtful; see the notes after them."], "definitions": "A level is the Fermi level at which two relaxed charges are equal in energy, whatever barrier lies between them. A vertical level keeps the atoms of its first charge, and has no attraction between electron and hole. Each method's edges are its own highest filled and lowest empty levels of the same cell with nothing added. They can be tail states, and they and the film's own traps can lie on the miscoordinated atoms that a fast quench leaves. U is the level at which a charge gains an electron less that at which it loses one. It is given only at sites where every carrier is on or beside the defect, so its mean needn't be the difference of the mean levels. A carrier counts as spread if under about half of it lies in a sphere of 15 atoms' volume. So small a cell can't hold a shallow, hydrogen-like state. A state with no unpaired electron is spin-restricted. Each method has its own state of each charge, which is the lowest that it found, except that one with a spread carrier has to be 0.7 eV lower to count, and one with a carrier trapped elsewhere 0.5 eV. Charges that weren't tried can be lower, as the film itself can trap further carriers. A bond is any contact within 0.45 Å of the covalent radii's sum that no third atom bridges at over 80°. Formation energies have the Fermi level at the method's own valence edge, and exchange atoms with graphite and N₂ molecules. They leave out what the glass itself gained, where undoing the defect shows a gain. An atom's spin or share is that in its Voronoi cell.", "charges_tried": ["+2", "+1", "0", "−1"], "site": "4 of 6", "place_angstrom": [2.38, 7.81, 8.79], "bonds_of_the_N_that_was_there_in_r2scan": "Si at 1.70, Si at 1.73, Si at 1.78 Å", "the_host_cells_atoms_by_number_of_bonds_in_r2scan": {"N": {"2": 3, "3": 56, "4": 5}, "Si": {"4": 46, "5": 2}}, "structure_before_relaxing_made_from_the_r2scan_host": {"lattice_angstrom": [[10.895, -0.11, -0.23], [-0.111, 10.593, 0.037], [-0.231, 0.037, 10.568]], "positions_angstrom": {"N1": [8.18, 4.23, 0.93], "N2": [6.52, 0.1, 9.46], "N3": [7.82, 9.2, 4.79], "N4": [3.16, 2.53, 0.58], "N5": [0.16, 4.86, 8.09], "N6": [5.73, 0.32, 6.84], "N7": [5.23, 3.56, 2.25], "N8": [5.9, 0.13, 4.06], "N9": [1.57, 10.33, 7.78], "N10": [7.11, 6.58, 0.59], "N11": [5.29, 4.15, 7.15], "N12": [2.09, 9.65, 10.44], "N13": [7.27, 9.54, 2.02], "N14": [4.32, 7.58, 6.56], "N15": [3.23, 3.65, 5.17], "N16": [2.48, 4.24, 2.72], "N17": [7.47, 2.34, 8.16], "N18": [1.25, 0.19, 2.22], "N19": [9.86, 2.35, 6.88], "N20": [9.54, 6.27, 9.98], "N21": [8.59, 1.46, 0.4], "N22": [4.88, 6.47, 9.06], "N23": [1.02, 7.09, 6.51], "N24": [9.58, 3.28, 4.01], "N25": [4.81, 5.26, 4.49], "N26": [6.9, 1.74, 2.34], "N27": [1.92, 1.7, 6.45], "N28": [6.91, 8.38, 7.76], "N29": [8.71, 10.39, 7.96], "N30": [4.51, 9.2, 8.72], "N31": [4.66, 8.19, 0.63], "N32": [4.71, 6.1, 1.79], "N33": [8.92, 7.16, 2.11], "N34": [7.29, 5.13, 8.63], "N35": [2.18, 9.92, 4.8], "N36": [9.76, 3.53, 9.56], "N37": [10.87, 2.75, 1.55], "N38": [7.17, 5.26, 3.31], "N39": [8.37, 8.78, 10.25], "N40": [5.85, 2.62, 10.38], "N41": [7.79, 4.11, 5.99], "N42": [1.22, 1.8, 4.05], "N43": [1.27, 2.48, 8.97], "N44": [5.33, 8.03, 3.6], "N45": [9.33, 7.93, 6.5], "N46": [3.6, 4.05, 9.38], "N47": [-0.28, 8.82, 8.97], "N48": [2.66, 8.55, 2.48], "N49": [1.31, 4.8, 0.21], "N50": [10.42, 10.21, 5.78], "N51": [2.99, 6.85, 4.39], "N52": [9.47, 0.51, 3.03], "N53": [5.72, 2.46, 4.88], "N54": [2.82, 5.52, 7.28], "N55": [0.02, 5.5, 2.73], "N56": [3.78, 1.49, 3.0], "N57": [8.13, 1.24, 5.53], "N58": [3.88, 1.31, 8.79], "N59": [9.49, 5.95, 4.81], "N60": [0.95, 4.51, 5.32], "N61": [0.29, 7.95, 4.06], "N62": [0.25, 8.2, 1.18], "N63": [6.75, 6.78, 5.57], "Si64": [7.53, 9.54, 8.91], "Si65": [2.08, 3.61, 10.06], "Si66": [6.29, 0.96, 5.51], "Si67": [5.5, 5.11, 2.94], "Si68": [5.27, 7.87, 7.98], "Si69": [10.62, 7.15, 2.35], "Si70": [8.03, 5.71, 1.96], "Si71": [4.94, 7.01, 5.02], "Si72": [5.34, 6.65, 0.23], "Si73": [1.35, 0.1, 6.06], "Si74": [7.65, 8.09, 6.18], "Si75": [7.79, 5.53, 4.99], "Si76": [4.2, 5.05, 8.19], "Si77": [5.13, 0.16, 8.33], "Si78": [10.46, 7.28, 5.35], "Si79": [6.63, 3.06, 1.33], "Si80": [-0.21, 3.17, 8.38], "Si81": [4.85, 3.74, 5.55], "Si82": [8.1, 0.59, 1.91], "Si83": [1.75, 2.88, 5.28], "Si84": [2.38, 0.58, 3.5], "Si85": [2.02, 8.28, 4.08], "Si86": [7.11, 1.65, 9.69], "Si87": [3.44, 8.7, 9.91], "Si88": [10.62, 5.05, 9.49], "Si89": [6.99, 3.97, 7.55], "Si90": [8.9, 2.9, 5.45], "Si91": [9.89, 9.35, 7.28], "Si92": [9.53, 2.9, 0.5], "Si93": [7.93, 5.56, 10.0], "Si94": [7.91, 8.21, 1.15], "Si95": [9.12, -0.08, 4.68], "Si96": [0.98, 4.37, 1.87], "Si97": [1.35, 9.15, 8.96], "Si98": [4.19, 7.75, 2.26], "Si99": [2.68, 7.22, 7.19], "Si100": [3.54, 2.98, 2.14], "Si101": [11.0, 1.32, 2.58], "Si102": [2.93, 5.1, 4.26], "Si103": [5.48, 1.63, 3.37], "Si104": [6.51, 9.3, 3.63], "Si105": [1.56, 9.36, 1.39], "Si106": [1.18, 5.39, 6.84], "Si107": [2.27, 1.35, 8.1], "Si108": [10.42, 4.69, 4.07], "Si109": [8.53, 1.32, 7.27], "Si110": [9.9, 7.98, 10.1], "Si111": [4.21, 2.55, 9.93], "C112": [2.38, 7.81, 8.79]}}, "gap_in_hse06_ev": 4.14, "gap_in_r2scan_ev": 3.26, "levels": [{"charges": "+2/+1", "above_valence_edge_in_hse06_ev": 0.95, "below_conduction_edge_in_hse06_ev": 3.19, "above_valence_edge_in_r2scan_ev": 0.42}, {"charges": "+1/0", "above_valence_edge_in_hse06_ev": 2.29, "below_conduction_edge_in_hse06_ev": 1.85, "above_valence_edge_in_r2scan_ev": 1.46}, {"charges": "0/−1", "above_valence_edge_in_hse06_ev": 2.04, "below_conduction_edge_in_hse06_ev": 2.09, "above_valence_edge_in_r2scan_ev": 1.48}, {"charges": "+1/−1", "above_valence_edge_in_hse06_ev": 2.17, "below_conduction_edge_in_hse06_ev": 1.97, "above_valence_edge_in_r2scan_ev": 1.47}], "vertical_levels": [{"from_charge": "+2", "to_charge": "+1", "above_valence_edge_in_hse06_ev": 1.97, "below_conduction_edge_in_hse06_ev": 2.17}, {"from_charge": "+1", "to_charge": "+2", "above_valence_edge_in_hse06_ev": -0.16, "below_conduction_edge_in_hse06_ev": 4.3, "notes_on_hse06": ["Here it lies within the valence band."]}, {"from_charge": "0", "to_charge": "+1", "above_valence_edge_in_hse06_ev": -0.22, "below_conduction_edge_in_hse06_ev": 4.36, "notes_on_hse06": ["Here it lies within the valence band."]}, {"from_charge": "0", "to_charge": "−1", "above_valence_edge_in_hse06_ev": 3.1, "below_conduction_edge_in_hse06_ev": 1.04}, {"from_charge": "−1", "to_charge": "0", "above_valence_edge_in_hse06_ev": 1.07, "below_conduction_edge_in_hse06_ev": 3.07}], "u_by_charge_in_hse06_ev": {"+1": 1.34, "0": -0.24}, "states_in_hse06": [{"charge": "+2", "unpaired_electrons": 1, "carriers": "on or beside the defect", "lowest_of_the_charges_tried_at_fermi_levels": "below 0.95 eV", "formation_energy_in_r2scan_ev": 1.93, "correction_included_in_hse06_ev": 0.8, "bonds_of_the_added_C": "N at 1.43, Si at 1.80, Si at 1.86 Å", "new_bonds_between_anions": ["N23–C112 at 1.43 Å"], "atoms_with_most_spin": [{"atom": "C112", "spin": 0.66}], "unpaired_electrons_tried_in_either_method": [1, 3], "starts": {"HSE06": 1, "r²SCAN": 15}, "largest_force_ev_per_angstrom": 0.013, "relaxed_positions_of_atoms_that_moved_over_0.15_angstrom": {"N12": [2.1, 9.26, 10.33], "N14": [4.66, 7.51, 6.43], "N23": [0.73, 6.98, 6.67], "N30": [4.3, 9.16, 8.59], "N31": [4.89, 8.35, 0.73], "N51": [2.72, 6.88, 4.66], "N54": [2.88, 5.57, 7.15], "N63": [6.98, 6.75, 5.55], "Si71": [5.39, 6.96, 5.0], "Si87": [3.73, 9.05, 10.12], "Si97": [1.4, 9.03, 8.7], "Si99": [3.03, 7.11, 6.37], "C112": [1.68, 7.88, 7.26]}}, {"charge": "+1", "unpaired_electrons": 0, "carriers": "on or beside the defect", "lowest_of_the_charges_tried_at_fermi_levels": "above 0.95 eV and below 2.17 eV", "formation_energy_in_r2scan_ev": 2.35, "correction_included_in_hse06_ev": 0.18, "bonds_of_the_added_C": "N at 1.48, Si at 1.79, Si at 1.84 Å", "new_bonds_between_anions": ["N23–C112 at 1.48 Å"], "other_minima": [{"uncorrected_energy_over_this_in_hse06_ev": 0.26, "unpaired_electrons": 0}], "unpaired_electrons_tried_in_either_method": [0, 2], "starts": {"HSE06": 2, "r²SCAN": 16}, "largest_force_ev_per_angstrom": 0.013, "relaxed_positions_of_atoms_that_moved_over_0.15_angstrom": {"N9": [1.63, 10.44, 7.88], "N12": [2.09, 9.21, 10.32], "N14": [4.61, 7.53, 6.44], "N23": [0.71, 6.93, 6.61], "N30": [4.31, 9.18, 8.6], "N31": [4.89, 8.36, 0.73], "N51": [2.72, 6.87, 4.64], "N54": [2.85, 5.63, 7.17], "N63": [6.95, 6.76, 5.55], "Si71": [5.35, 6.97, 5.01], "Si87": [3.7, 9.03, 10.12], "Si97": [1.4, 8.97, 8.63], "Si99": [2.95, 7.18, 6.37], "Si102": [2.79, 5.09, 4.32], "C112": [1.54, 8.07, 7.03]}}, {"charge": "0", "unpaired_electrons": 1, "carriers": "on or beside the defect", "formation_energy_in_r2scan_ev": 3.81, "bonds_of_the_added_C": "Si at 1.79, Si at 1.80, Si at 1.83 Å", "atoms_with_most_spin": [{"atom": "C112", "spin": 0.69}, {"atom": "N30", "spin": 0.14, "from_the_added_atom_angstrom": 2.4, "bonds": "Si at 1.69, Si at 1.70, Si at 1.72 Å"}], "other_minima": [{"uncorrected_energy_over_this_in_hse06_ev": -0.29, "unpaired_electrons": 1, "carriers": "some trapped elsewhere in the film"}], "unpaired_electrons_tried_in_either_method": [1], "starts": {"HSE06": 2, "r²SCAN": 14}, "largest_force_ev_per_angstrom": 0.044}, {"charge": "−1", "unpaired_electrons": 0, "lowest_of_the_charges_tried_at_fermi_levels": "above 2.17 eV", "formation_energy_in_r2scan_ev": 5.29, "correction_included_in_hse06_ev": 0.22, "bonds_of_the_added_C": "Si at 1.75, Si at 1.76, Si at 1.80 Å", "unpaired_electrons_tried_in_either_method": [0], "starts": {"HSE06": 1, "r²SCAN": 9}, "largest_force_ev_per_angstrom": 0.012, "relaxed_positions_of_atoms_that_moved_over_0.15_angstrom": {"C112": [2.32, 7.66, 8.91]}}], "notes_on_the_results": {"warnings": ["In Si₃N₄, in both HSE06 and r²SCAN, a longer search lowered a few sites of defects in place of N by 2 eV or more, as the network rebonded about them, so these formation energies are the least settled."]}}